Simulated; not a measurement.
{"material": "amorphous Si₄₃La₂₄Nb₁₉Al₁₄ oxide", "nominal_atomic_percent": {"Al": 4.82, "La": 8.26, "Nb": 6.54, "O": 65.58, "Si": 14.8}, "how_its_cells_were_made": "The learned potential PET-MAD-S 1.6 cooled 6 melts of about 102 atoms (starting temperature 3700 to 4100 K) at 82 to 89 K/ps, with its pressure corrected to DFT's, to 45% of their starting temperature, and then to 300 K in a few ps. VASP, in r²SCAN+rVV10 without spin, then relaxed each glass's atoms and volume at 0 K. Springs kept the hot anions from pairing. So fast a quench leaves more disorder than a real glass has, and the composition may really crystallise or unmix.", "cell": "Number 3 of 6. One cell's values scatter about the glass's.", "atoms_in_the_cell": {"Al": 5, "La": 8, "Nb": 7, "O": 67, "Si": 15}, "structure": {"method": "A learned potential's quench, last relaxed in r²SCAN+rVV10 by our DFT code.", "cubic_cell_side_angstrom": 11.472, "positions_angstrom": {"Al": [[6.18, 4.95, 9.82], [4.76, 7.63, 11.13], [7.42, 0.73, 6.32], [8.5, 8.01, 3.15], [8.21, 0.81, 11.16]], "La": [[2.12, 1.28, 7.01], [0.63, 4.75, 7.08], [4.74, 0.68, 0.65], [6.41, 6.77, 5.52], [0.27, 8.62, 5.49], [1.76, 9.03, 1.26], [7.59, 0.92, 2.93], [7.34, 8.35, 8.91]], "Nb": [[2.61, 2.43, 3.96], [3.39, 7.7, 7.74], [1.69, 6.02, 11.3], [11.17, 7.39, 9.22], [11.2, 6.18, 2.95], [3.71, 3.43, 9.57], [1.59, 2.74, 1.05]], "O": [[11.29, 7.19, 7.38], [9.29, 3.43, 5.67], [8.04, 3.63, 3.41], [2.29, 3.4, 5.42], [10.42, 9.18, 9.41], [4.45, 1.63, 9.21], [2.95, 2.34, 11.33], [0.27, 5.94, 4.67], [10.27, 1.3, 4.58], [5.88, 2.39, 1.78], [11.21, 10.32, 0.29], [0.84, 4.3, 0.47], [0.81, 5.79, 9.57], [9.87, 5.05, 2.22], [5.32, 10.75, 9.65], [2.99, 10.65, 8.52], [7.99, 9.6, 7.15], [9.02, 1.11, 6.93], [8.01, 9.1, 10.9], [5.49, 11.35, 2.85], [6.99, 1.17, 9.9], [1.58, 8.55, 8.64], [2.03, 8.63, 3.61], [3.1, 4.96, 10.63], [0.05, 11.26, 2.72], [1.14, 6.49, 1.79], [8.03, 8.4, 4.79], [0.73, 2.34, 3.0], [4.58, 7.68, 4.3], [7.78, 4.63, 9.32], [3.79, 10.27, 4.57], [0.99, 10.57, 6.9], [7.87, 6.36, 3.21], [2.85, 3.46, 2.39], [7.95, 6.51, 7.48], [4.93, 4.41, 8.65], [9.36, 0.48, 1.38], [2.8, 6.05, 7.6], [5.86, 6.58, 10.31], [7.29, 4.75, 1.22], [10.31, 7.82, 3.09], [3.16, 7.28, 0.36], [2.28, 3.21, 8.42], [0.65, 7.72, 11.06], [9.45, 6.68, 9.52], [7.82, 9.16, 2.09], [0.02, 2.32, 6.75], [1.47, 0.84, 4.76], [3.06, 0.59, 2.52], [6.09, 0.57, 7.4], [0.35, 1.36, 0.61], [7.01, 11.19, 0.65], [0.63, 11.07, 9.45], [7.62, 11.01, 5.02], [9.57, 0.2, 10.21], [7.13, 2.01, 5.12], [10.06, 4.72, 7.91], [5.18, 7.69, 7.37], [6.81, 4.61, 5.56], [10.03, 9.92, 5.34], [5.69, 3.67, 10.98], [2.75, 8.44, 6.08], [5.59, 8.91, 0.54], [8.03, 2.4, 0.46], [4.07, 8.49, 9.63], [4.07, 1.39, 4.7], [3.16, 10.4, 11.23]], "Si": [[10.7, 10.58, 10.17], [1.41, 10.13, 8.37], [6.72, 3.29, 0.71], [10.9, 0.17, 1.23], [5.82, 0.74, 8.96], [10.03, 2.02, 6.11], [3.85, 10.1, 9.81], [4.14, 0.08, 3.68], [8.46, 9.74, 5.63], [7.78, 3.49, 5.05], [0.17, 1.0, 3.81], [3.39, 8.68, 4.54], [8.24, 4.96, 2.49], [8.79, 5.51, 8.45], [7.12, 9.52, 0.68]]}}, "density": {"method": "The volume that VASP's r²SCAN+rVV10 gave after the learned potential's quench.", "known_error": "It was 4% from the measured density (root mean square) in 45 oxide glasses and dense films.", "g_per_cm3": 3.73}, "thermal_conductivity": {"method": "Calculated by the harmonic theory of Allen and Feldman, in r²SCAN+rVV10 without spin, by our plane-wave PAW DFT code. That relaxed the cell's atoms again at its volume, to 0.003 eV/Å, and found its force constants by perturbation theory, at 500 eV and Γ. They were interpolated to 4×4×4 wavevectors, with the long-ranged forces of the Born charges. A mode's diffusivity sums its couplings to the others by the heat flux, and we gave that sum's delta function a Gaussian's standard deviation of 1.2 meV, which is four spacings of the lower half of the modes. The modes have Bose–Einstein statistics, and the structure is frozen at every temperature. Anharmonicity, the long free paths of sound waves, any electrons' heat and a film's interfaces are left out.", "known_error": "It usually reads low, and it failed its check on films. For about 55 bulk oxide glasses at room temperature, it gave a median 0.8 of the measured value, and 0.65 to 1.1 for eight in ten. About a quarter of those were measured as diffusivities, which we multiplied by our own heat capacities. For 19 oxide and nitride films the median was 0.8 too, but that range was 0.5 to 1.6, and it predicted the changes between one laboratory's films no better than assuming none. In–Zn and In–Ga–Zn oxides read 0.45 to 0.75, and no oxide of Hf or Zr could be checked. Other temperatures are nearly unchecked, and the cold values can be much lower still, as Si₃N₄'s was at 100 K.", "at_300_k_w_per_m_k": 0.614, "along_x_y_and_z_at_300_k_w_per_m_k": [0.612, 0.678, 0.553], "by_temperature_w_per_m_k": {"100 K": 0.335, "150 K": 0.443, "200 K": 0.518, "250 K": 0.573, "300 K": 0.614, "400 K": 0.671, "500 K": 0.707, "600 K": 0.729}}, "dielectric_response": {"method": "Perturbation theory in r²SCAN+rVV10 by our DFT code, on a shifted 2×2×2 mesh, with the ions' part from the harmonic modes at Γ. One soft mode can dominate that part in a cell.", "known_error": "These weren't themselves checked against measurements. In 356 oxide cells both constants were a median 2% above those of a method in VASP, whose static constant erred by about 25% against measured oxides. That one was 1.6 to 1.8 times too high for five of nine films with much La or Zr, and only 0.4 to 0.6 of the four highest measured constants, those of Nb₂O₅, SrTa₂O₆, LaLuO₃ and a bismuth borate.", "electronic_dielectric_constant": 3.04, "static_dielectric_constant": 10.7, "mean_born_charges_e": {"Al": 2.85, "La": 4.07, "Nb": 4.87, "O": -1.94, "Si": 3.29}}, "run_times": ["r²SCAN+rVV10 relaxation, perturbation theory with a field and Allen–Feldman sums in our DFT code (102 atoms): 554 s on 16 vCPUs (AMD EPYC)."]}